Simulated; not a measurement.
{"formula": "C6H14Bi2I8N2O4S2", "space_group": "P2_1", "property": "relaxed structure and formation energy", "method": {"name": "r²SCAN+rVV10", "program": "our DFT code", "known_error": "On molecular and organic crystals with hydrogen in our tests, none with a Hubbard U, it put 14 formation energies 0.1 eV per atom below their measured enthalpies, and made volumes 5% too small, on average. Its competing phases and elements may have used any of our builds. Put on one zero, their energies agreed within 0.13 meV per atom in nine of ten, but about one magnetic run in fifty ended in another state."}, "notes": ["The values with spin–orbit coupling rest on a further run, with no atom moved. All the others leave it out. In our tests on six compounds, our DFT code and VASP differed by 0.01 eV per atom on average in the coupling's effect on the formation energy.", "The hull is built from a list of measured and predicted phases of these elements, in the same method. Most of those were relaxed by a learned potential and then loosely by DFT, which in a few left the potential's cell as it was.", "Without spin–orbit coupling, which lowers free atoms of Tl, Pb, Bi and Po, the cohesive energy is too high.", "The formation energy leaves out zero-point energy, which matters with so much hydrogen, and in our tests those of compounds rich in N–H bonds lay 0.06 to 0.19 eV per atom below their measured enthalpies.", "An organic compound can lie far above the hull and still keep, since its bonds change only over high barriers.", "The groups are judged by their atoms' distances, and leave out bonds to metals.", "A label such as N1 counts that element's sites, in the structure's order.", "Our list of phases has no other structure of this formula, so none was compared.", "Without spin–orbit coupling, the gap in r²SCAN+rVV10 of a compound of Pb, Bi or Po can be far wider than the real one, as it is in PbTe and Bi₂Te₃.", "With spin–orbit coupling a gap in r²SCAN+rVV10 is usually too narrow, so it needn't be nearer the real one than the gap without."], "caution": "Some of these results are doubtful; see the notes after them.", "values": {"formation_energy_eV_per_atom": -0.477, "energy_above_hull_meV_per_atom": 96, "cohesive_energy_eV_per_atom": 3.71, "band_gap_eV": 2.73, "gap_is_direct": true, "least_direct_gap_eV": 2.73, "density_g_per_cm3": 3.89, "volume_Å3_per_atom": 18.83, "magnetic_order": "none", "formation_energy_with_spin_orbit_eV_per_atom": -0.46, "band_gap_with_spin_orbit_eV": 1.74, "least_direct_gap_with_spin_orbit_eV": 1.74, "covalent_groups_of_non_metals_per_formula_unit": {"C6H14N2O4S2": 1}, "dimensions_of_bonding": 1, "is_polar": true, "nearest_neighbours_Å": {"H–O": 1.01, "N–H": 1.03, "H–C": 1.09, "C–O": 1.22, "C–S": 1.82, "H–I": 2.53, "Bi–I": 2.9}, "neighbours": {"N1 and N2": "3 H at 1.03 to 1.04 Å and 1 C at 1.49 Å", "H1": "1 N at 1.03 Å, facing 1 S at 2.57 Å (N–H···S 112°)", "H2, H4 and H6": "1 N at 1.03 Å, facing 1 I at 2.77 to 2.98 Å (N–H···I 129 to 159°)", "H3 and H7": "1 N at 1.03 to 1.04 Å, facing 1 I at 2.53 to 2.69 Å (N–H···I 158 to 160°)", "H5 and H14": "1 O at 1.01 Å, facing 1 O at 1.57 to 1.58 Å (O–H···O 173 to 174°)", "H8, H9, H10, H11, H12 and H13": "1 C at 1.09 to 1.10 Å", "Bi1 and Bi2": "6 I at 2.90 to 3.30 Å [BiI₆ octahedron, uneven bonds, angles 81 to 97°]", "C1 and C5": "1 H at 1.09 to 1.10 Å, 1 N at 1.49 Å and 2 C at 1.52 Å", "C2 and C4": "2 O at 1.22 to 1.31 Å (126° apart) and 1 C at 1.52 Å", "C3 and C6": "2 H at 1.09 to 1.10 Å (107 to 108° apart), 1 C at 1.52 Å and 1 S at 1.82 Å (C–C–S 114 to 115°)", "O1 and O4": "1 H at 1.01 Å and 1 C at 1.30 to 1.31 Å", "O2 and O3": "1 C at 1.22 to 1.23 Å", "S1 and S2": "1 C at 1.82 Å and 1 S at 2.05 Å (C–S–S 104°)", "I1": "1 H at 2.53 Å (bonded to another atom) and 1 Bi at 3.01 Å", "I2": "2 H at 3.01 and 3.02 Å (bonded to other atoms) and 2 Bi at 3.09 and 3.30 Å (Bi–I–Bi 91°)", "I3": "1 H at 2.69 Å (bonded to another atom) and 2 Bi at 3.16 and 3.26 Å (Bi–I–Bi 91°)", "I4": "2 H at 2.98 and 2.99 Å (bonded to other atoms) and 1 Bi at 3.04 Å", "I5": "2 Bi at 3.12 and 3.17 Å (94° apart)", "I6": "1 H at 2.90 Å (bonded to another atom) and 1 Bi at 2.96 Å", "I7": "1 H at 3.03 Å (bonded to another atom) and 2 Bi at 3.07 and 3.17 Å (Bi–I–Bi 94°)", "I8": "1 Bi at 2.90 Å"}, "lowest_mixture_of_other_formulas": [{"formula": "NH4I", "space_group": "P4/nmm", "share_of_atoms": 0.316, "formation_energy_eV_per_atom": -0.499, "structure_is_from": "the Materials Project"}, {"formula": "H2O", "space_group": "R-3", "share_of_atoms": 0.237, "formation_energy_eV_per_atom": -1.067, "structure_is_from": "the Materials Project"}, {"formula": "BiI3", "space_group": "R-3", "share_of_atoms": 0.21, "formation_energy_eV_per_atom": -0.513, "structure_is_from": "the Materials Project"}, {"formula": "C", "share_of_atoms": 0.145}, {"formula": "S", "share_of_atoms": 0.053}, {"formula": "CO2", "space_group": "Pa-3", "share_of_atoms": 0.04, "formation_energy_eV_per_atom": -1.384, "structure_is_from": "the Materials Project"}], "energy_above_that_mixture_meV_per_atom": 96}, "measured": ["Measured at an unlisted temperature: a = 12.317 Å, b = 7.763 Å, c = 15.223 Å and β = 93.07° (Bi and Mercier, Chemical communications (Cambridge, England), 2008; COD 7103534). The relaxed volume is 1.5% smaller. In the measured cell, the relaxed fractional coordinates put every atom but H within 0.16 Å of its measured place, and every H within 0.54 Å. A measured place of H is often rough, above all where it was found with X-rays, which hardly see H and put it too near the atom that it is bonded to.", "Measured: volume 19.12 Å³/atom (296 K, diffraction)."], "structure": {"cell": {"a": 12.246, "b": 7.697, "c": 15.203, "beta": 92.94}, "sites": [["N", "2a", 0.1036, 0.0015, 0.4083], ["N", "2a", 0.2081, 0.5902, 0.0105], ["H", "2a", 0.0578, 0.9282, 0.3632], ["H", "2a", 0.0703, 0.1239, 0.4093], ["H", "2a", 0.0966, 0.9486, 0.4701], ["H", "2a", 0.139, 0.5464, 0.0398], ["H", "2a", 0.1628, 0.2858, 0.2286], ["H", "2a", 0.2276, 0.5004, 0.9638], ["H", "2a", 0.1884, 0.7063, 0.9791], ["H", "2a", 0.2685, 0.0554, 0.4427], ["H", "2a", 0.2691, 0.7458, 0.4207], ["H", "2a", 0.3133, 0.8866, 0.0731], ["H", "2a", 0.3441, 0.8412, 0.3376], ["H", "2a", 0.3686, 0.7925, 0.1714], ["H", "2a", 0.3764, 0.5896, 0.0463], ["H", "2a", 0.3577, 0.3313, 0.2344], ["Bi", "2a", 0.2498, 0.0935, 0.8149], ["Bi", "2a", 0.2901, 0.591, 0.6573], ["C", "2a", 0.2205, 0.0075, 0.3848], ["C", "2a", 0.2361, 0.1364, 0.3112], ["C", "2a", 0.2623, 0.8275, 0.3619], ["C", "2a", 0.2853, 0.4615, 0.1437], ["C", "2a", 0.2994, 0.6076, 0.0784], ["C", "2a", 0.3005, 0.7856, 0.1223], ["O", "2a", 0.1468, 0.2155, 0.2828], ["O", "2a", 0.1985, 0.3812, 0.1437], ["O", "2a", 0.3278, 0.1597, 0.2853], ["O", "2a", 0.3703, 0.4371, 0.1965], ["S", "2a", 0.1742, 0.7032, 0.2854], ["S", "2a", 0.1723, 0.8437, 0.1705], ["I", "2a", 0.0803, 0.9776, 0.9392], ["I", "2a", 0.111, 0.4259, 0.7889], ["I", "2a", 0.125, 0.9065, 0.6453], ["I", "2a", 0.1586, 0.4414, 0.5001], ["I", "2a", 0.3815, 0.749, 0.8388], ["I", "2a", 0.391, 0.2274, 0.9635], ["I", "2a", 0.4183, 0.2516, 0.6853], ["I", "2a", 0.4556, 0.7623, 0.559]], "relaxed_in": "r²SCAN+rVV10", "before_relaxation": {"source": "a measured one from the Crystallography Open Database", "space_group": "P2_1", "cell": {"a": 12.317, "b": 7.763, "c": 15.223, "beta": 93.07}, "sites": [["N", "2a", 0.1013, 0, 0.4074], ["N", "2a", 0.2104, 0.5918, 0.0108], ["H", "2a", 0.065, 0.9387, 0.3661], ["H", "2a", 0.0736, 0.1057, 0.409], ["H", "2a", 0.0958, 0.9495, 0.4594], ["H", "2a", 0.1477, 0.6141, 0.035], ["H", "2a", 0.1574, 0.2657, 0.2393], ["H", "2a", 0.2089, 0.4855, 0.9889], ["H", "2a", 0.2204, 0.667, 0.9679], ["H", "2a", 0.2595, 0.0477, 0.4398], ["H", "2a", 0.2699, 0.7615, 0.4127], ["H", "2a", 0.3241, 0.8679, 0.077], ["H", "2a", 0.3299, 0.8456, 0.3356], ["H", "2a", 0.3628, 0.7855, 0.1672], ["H", "2a", 0.3698, 0.5872, 0.0507], ["H", "2a", 0.3714, 0.3455, 0.2165], ["Bi", "2a", 0.2468, 0.094, 0.8163], ["Bi", "2a", 0.2892, 0.5903, 0.6563], ["C", "2a", 0.2174, 0.0102, 0.3867], ["C", "2a", 0.2332, 0.1396, 0.3152], ["C", "2a", 0.2593, 0.8309, 0.36], ["C", "2a", 0.2861, 0.4626, 0.1443], ["C", "2a", 0.3012, 0.6066, 0.079], ["C", "2a", 0.3054, 0.7842, 0.121], ["O", "2a", 0.1444, 0.2093, 0.283], ["O", "2a", 0.2008, 0.3838, 0.1433], ["O", "2a", 0.3249, 0.1699, 0.2939], ["O", "2a", 0.3681, 0.4454, 0.199], ["S", "2a", 0.1731, 0.7124, 0.2814], ["S", "2a", 0.1786, 0.8497, 0.1675], ["I", "2a", 0.0796, 0.9741, 0.9341], ["I", "2a", 0.1123, 0.4226, 0.7931], ["I", "2a", 0.1255, 0.9049, 0.644], ["I", "2a", 0.1579, 0.4449, 0.5015], ["I", "2a", 0.3813, 0.753, 0.838], ["I", "2a", 0.3874, 0.221, 0.963], ["I", "2a", 0.4152, 0.2572, 0.6843], ["I", "2a", 0.45, 0.7535, 0.5572]]}}, "notes_on_the_results": {"notes": ["DFT reaches this structure both by itself and after a learned potential has taken the relaxation's first steps. No distortion of lower symmetry was looked for, except any that an order of spins or orbitals brings, so the crystal may be unstable against one.", "Through its 6 I, each Bi shares edges with 2 Bi. That count leaves out N, C, O and S.", "The strongest bonds, judged by their lengths, form chains and separate C₆H₁₄O₄N₂S₂ groups, and the shortest contact between those is H–O at 1.57 Å. That joins two of one kind of part, and not parts of different kinds. Between atoms other than H it is O–O at 2.58 Å.", "The formation energy is relative to N₂ molecules, H₂ molecules, rhombohedral Bi, graphite, O₂ molecules, orthorhombic S₈ and solid I₂.", "No moments survive from a start with parallel spins.", "The band gap is direct, at Γ.", "Its band edges weren't searched for again with spin–orbit coupling, so its gap with that may be too wide."]}, "run_times": {"relaxation_and_ground_state": ["The learned potential PET-MAD, first guess at the structure, which DFT may not use (76 atoms): 43 s on 4 vCPUs (AMD EPYC).", "Our DFT code, r²SCAN+rVV10 single point, 3 runs (76 atoms): from 12 s (4 k-points) to 50 s (12 k-points, spin-polarised) on 16 vCPUs (AMD EPYC), summing to 97 s.", "Our DFT code, r²SCAN+rVV10 relaxation, 4 runs (76 atoms): from 34 s (32 k-points, 2 steps) to 81 s (8 k-points, 12 steps) on 16 vCPUs, summing to 3.4 min.", "Our DFT code, r²SCAN+rVV10 single point with band energies, 2 runs (76 atoms, 12 k-points): 51 s (bands at 11 k-points) and 2.4 min (bands at 54 k-points) on 16 vCPUs (AMD EPYC).", "Our DFT code, r²SCAN+rVV10+SOC single point with band energies (76 atoms, 4 k-points, bands at 10 k-points): 1.7 min on 16 vCPUs (AMD EPYC).", "Together these used 2.7 vCPU-hours."]}}